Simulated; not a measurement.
{"formula": "C20H13NO2", "space_group": "P2_1", "property": "electric field gradients and quadrupole couplings", "method": {"name": "r²SCAN+rVV10", "program": "dft", "known_error": "In our tests on 74 crystals, 83 quadrupole couplings of various elements lay typically 10% from the measured ones, and within 25% four times in five, though small ones can be far off."}, "notes": ["The gradients are for atoms at rest. Vzz is the tensor's principal value of largest size. A coupling is the size of eQVzz/h, for the isotope's tabulated quadrupole moment Q (Stone, IAEA, INDC(NDS)-0833, 2021). A site's number counts its element's sites in the structure's order.", "Our tests had no ²H, and no ¹⁴N in a molecule. Where water or a CH₃, NH₃ or NH₄ group turns, a measured coupling is an average, and can be far smaller.", "The remaining notes are on the crystal's structure and ground state.", "In a crystal of molecules, the gap in r²SCAN+rVV10 was typically 35 to 45% narrower than by G₀W₀ in our tests."], "values": {"sites": {"C1": {"Vzz_1e21_V_per_m2": 2.76, "asymmetry": 0.15}, "C2": {"Vzz_1e21_V_per_m2": 1.24, "asymmetry": 0.4}, "C3": {"Vzz_1e21_V_per_m2": 3.14, "asymmetry": 0.32}, "C4": {"Vzz_1e21_V_per_m2": 3.23, "asymmetry": 0.05}, "C5": {"Vzz_1e21_V_per_m2": 2.79, "asymmetry": 0.09}, "C6": {"Vzz_1e21_V_per_m2": 1.98, "asymmetry": 0.79}, "C7": {"Vzz_1e21_V_per_m2": 3.24, "asymmetry": 0.19}, "C8": {"Vzz_1e21_V_per_m2": 3.12, "asymmetry": 0.16}, "C9": {"Vzz_1e21_V_per_m2": 1.63, "asymmetry": 0.27}, "C10": {"Vzz_1e21_V_per_m2": 3.3, "asymmetry": 0.31}, "C11": {"Vzz_1e21_V_per_m2": 3.85, "asymmetry": 0.1}, "C12": {"Vzz_1e21_V_per_m2": 3.09, "asymmetry": 0.07}, "C13": {"Vzz_1e21_V_per_m2": 2.25, "asymmetry": 0.62}, "C14": {"Vzz_1e21_V_per_m2": 2.91, "asymmetry": 0.04}, "C15": {"Vzz_1e21_V_per_m2": -3.77, "asymmetry": 0.04}, "C16": {"Vzz_1e21_V_per_m2": 0.63, "asymmetry": 0.3}, "C17": {"Vzz_1e21_V_per_m2": 2.79, "asymmetry": 0.17}, "C18": {"Vzz_1e21_V_per_m2": 1.35, "asymmetry": 0.03}, "C19": {"Vzz_1e21_V_per_m2": -3.51, "asymmetry": 0.05}, "C20": {"Vzz_1e21_V_per_m2": -3.57, "asymmetry": 0.16}, "H1": {"Vzz_1e21_V_per_m2": 2.87, "asymmetry": 0.06, "isotope": "2H", "quadrupole_coupling_size_MHz": 0.199, "highest_NQR_line_MHz": 0.152}, "H2": {"Vzz_1e21_V_per_m2": 2.88, "asymmetry": 0.06, "isotope": "2H", "quadrupole_coupling_size_MHz": 0.199, "highest_NQR_line_MHz": 0.152}, "H3": {"Vzz_1e21_V_per_m2": 2.73, "asymmetry": 0.03, "isotope": "2H", "quadrupole_coupling_size_MHz": 0.189, "highest_NQR_line_MHz": 0.143}, "H4": {"Vzz_1e21_V_per_m2": 2.63, "asymmetry": 0.04, "isotope": "2H", "quadrupole_coupling_size_MHz": 0.182, "highest_NQR_line_MHz": 0.138}, "H5": {"Vzz_1e21_V_per_m2": 2.88, "asymmetry": 0.06, "isotope": "2H", "quadrupole_coupling_size_MHz": 0.199, "highest_NQR_line_MHz": 0.152}, "H6": {"Vzz_1e21_V_per_m2": 2.85, "asymmetry": 0.06, "isotope": "2H", "quadrupole_coupling_size_MHz": 0.197, "highest_NQR_line_MHz": 0.15}, "H7": {"Vzz_1e21_V_per_m2": 2.81, "asymmetry": 0.05, "isotope": "2H", "quadrupole_coupling_size_MHz": 0.194, "highest_NQR_line_MHz": 0.148}, "H8": {"Vzz_1e21_V_per_m2": 2.75, "asymmetry": 0.03, "isotope": "2H", "quadrupole_coupling_size_MHz": 0.19, "highest_NQR_line_MHz": 0.144}, "H9": {"Vzz_1e21_V_per_m2": 2.76, "asymmetry": 0.07, "isotope": "2H", "quadrupole_coupling_size_MHz": 0.191, "highest_NQR_line_MHz": 0.146}, "H10": {"Vzz_1e21_V_per_m2": 2.81, "asymmetry": 0.03, "isotope": "2H", "quadrupole_coupling_size_MHz": 0.194, "highest_NQR_line_MHz": 0.147}, "H11": {"Vzz_1e21_V_per_m2": 2.81, "asymmetry": 0.07, "isotope": "2H", "quadrupole_coupling_size_MHz": 0.194, "highest_NQR_line_MHz": 0.149}, "H12": {"Vzz_1e21_V_per_m2": 2.8, "asymmetry": 0.05, "isotope": "2H", "quadrupole_coupling_size_MHz": 0.194, "highest_NQR_line_MHz": 0.148}, "H13": {"Vzz_1e21_V_per_m2": 2.89, "asymmetry": 0.06, "isotope": "2H", "quadrupole_coupling_size_MHz": 0.2, "highest_NQR_line_MHz": 0.153}, "O1": {"Vzz_1e21_V_per_m2": -13.4, "asymmetry": 0.24, "isotope": "17O", "quadrupole_coupling_size_MHz": 8.31, "highest_NQR_line_MHz": 2.46}, "O2": {"Vzz_1e21_V_per_m2": 14.4, "asymmetry": 0.1, "isotope": "17O", "quadrupole_coupling_size_MHz": 8.88, "highest_NQR_line_MHz": 2.66}, "N": {"Vzz_1e21_V_per_m2": -7.77, "asymmetry": 0.24, "Vzz_axis": "towards a neighbouring C", "isotope": "14N", "quadrupole_coupling_size_MHz": 3.84, "highest_NQR_line_MHz": 3.11}}}, "structure": {"cell": {"a": 7.64, "b": 7.515, "c": 12.86, "beta": 102.94}, "sites": [["C", "2a", 0.0056, 0, 0.2926], ["C", "2a", 0.0291, 0.5142, 0.2978], ["C", "2a", 0.0309, 0.0557, 0.819], ["C", "2a", 0.0303, 0.1651, 0.9934], ["C", "2a", 0.0599, 0.6381, 0.1123], ["C", "2a", 0.0515, 0.9033, 0.4763], ["C", "2a", 0.1182, 0.9737, 0.3918], ["C", "2a", 0.1314, 0.3628, 0.541], ["C", "2a", 0.1351, 0.9314, 0.6766], ["C", "2a", 0.1758, 0.4528, 0.7263], ["C", "2a", 0.1754, 0.8767, 0.58], ["C", "2a", 0.2077, 0.1084, 0.0315], ["C", "2a", 0.2097, 0.0001, 0.8577], ["C", "2a", 0.242, 0.3849, 0.6417], ["C", "2a", 0.2677, 0.9252, 0.7685], ["C", "2a", 0.2959, 0.473, 0.8349], ["C", "2a", 0.2996, 0.0244, 0.9636], ["C", "2a", 0.3453, 0.8015, 0.5873], ["C", "2a", 0.3963, 0.7221, 0.4991], ["C", "2a", 0.4796, 0.7902, 0.6856], ["H", "2a", 0.0377, 0.7338, 0.9528], ["H", "2a", 0.0602, 0.0573, 0.2292], ["H", "2a", 0.072, 0.6336, 0.3452], ["H", "2a", 0.1449, 0.4242, 0.3126], ["H", "2a", 0.1972, 0.6835, 0.1406], ["H", "2a", 0.1872, 0.3089, 0.4773], ["H", "2a", 0.2577, 0.0129, 0.4044], ["H", "2a", 0.2641, 0.3728, 0.8896], ["H", "2a", 0.2734, 0.1336, 0.1141], ["H", "2a", 0.2791, 0.6026, 0.8698], ["H", "2a", 0.3824, 0.3479, 0.6541], ["H", "2a", 0.4365, 0.4575, 0.8315], ["H", "2a", 0.4374, 0.9809, 0.9908], ["O", "2a", 0.3719, 0.225, 0.3015], ["O", "2a", 0.4335, 0.863, 0.7755], ["N", "2a", 0.4389, 0.6509, 0.4286]], "relaxed_in": "r²SCAN+rVV10", "starting_structure": "a measured one from the Crystallography Open Database"}, "ground_state": {"method": "r²SCAN+rVV10", "program": "dft", "energy_above_hull_meV_per_atom": 219, "magnetic_order": "none"}, "notes_on_the_results": {"notes": ["By Löwdin's projections, N's p orbital along the axis of Vzz holds 1.49 electrons, and the two across it 1.12 each on average. These counts move charge from anions to cations, so they compare only between sites with like neighbours, and to about 0.03 electron. In our tests such counts followed large changes of a gradient, but not always those of about 10%.", "The remaining notes are on the crystal's structure and ground state.", "Its volume ends 6% smaller than in the measured structure from which it began. The calculation leaves out thermal and zero-point expansion."]}, "run_times": {"this_property": ["r²SCAN+rVV10 single point with electric field gradients (72 atoms, 60 k-points): 54 s on 16 vCPUs (Intel Xeon).", "r²SCAN+rVV10 single point (72 atoms, 60 k-points): 78 s on 16 vCPUs (Intel Xeon).", "Together these used 35 vCPU-minutes."]}}